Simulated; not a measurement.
{"material": "VB₂ on Si(110)", "family": "metallic compounds on silicon and germanium", "design": {"semiconductor": "Si", "face": "(110)", "contact": "VB2"}, "name": "VB₂ on Si(110)", "semiconductor": "Si", "semiconductor_face": "(110)", "contact": "VB2", "contact_structure": "relaxed from COD 2107290", "contact_space_group": "P6/mmm", "spin": "none, so any magnetic order is left out", "terminating_element": null, "segregated_element": null, "method": "Periodic cells of alternating semiconductor and contact, each with two interfaces and its own orientation of the contact, which takes the strain. The learned potential PET-MAD chose each cell's endings and arrangement. Our DFT code then relaxed all but the semiconductor's middle in r²SCAN (PAW, 480 eV). A barrier joins r²SCAN's Fermi level to the bulk's HSE06 band edges through the electrostatic potential in that middle, with spin–orbit coupling in the valence edge. It and the interface energy are means of the cell's two interfaces. The interface energy is against the bulk semiconductor and the strained contact, whose strain energy is the learned potential's, at the chemical potentials given, which are in the middle of any range that is left free, and against the pure element for any added atoms. That with no reservoir has each cell at the potentials that favour it least, of those that the two crystals allow. A relaxation has settled once its forces are under 0.12 eV/Å and the next step promises under 0.03 eV, or once they are under 0.35 eV/Å and two steps have gained under 0.03 eV.", "check_against_measurements": {"summary": "This method failed its comparison with measurements on such contacts. Against published barriers of 12 compound contacts on Si and Ge, half of them sputtered nitrides and most with one reading, it was 0.30 eV off (root mean square). The difference between two contacts was 0.36 eV off, which is worse than the 0.26 eV of predicting none, and had the right sign in only 7 of 18 pairs that differ by 0.2 eV or more. Three of the nitrides, including the worst miss, had an amorphous layer at the interface, which the calculation lacks, but it fails without them too. SiGe and interface energies are unchecked. So these values are this method's, and aren't known to be a real contact's.", "properties": {}}, "notes": ["with one cell, the barrier is that of the arrangement found, and another search could give a different one", "every interface is clean and at 0 K; the search lets the outer 3 to 4 Å of each crystal mix, which for a reactive metal can take up most or all of the contact, as that may be only 11 Å thick", "the search is short and can miss the lowest arrangement, and the barriers have no image lowering or band bending", "the k-mesh is shifted to leave out the zone's centre, so states at a band's very edge aren't sampled; a negative barrier means that the Fermi level lies in the band, and its size is rough", "VASP supplied the band edges' small steps from the k-mesh to the true extrema, and the spin–orbit shift"], "electron_barrier_eV": 0.58, "hole_barrier_eV": 0.54, "hse06_band_gap_eV": 1.12, "interface_energy_J_per_m2": 1.21, "interface_energy_with_no_reservoir_J_per_m2": 2.21, "values_are": "means over the cells", "cells_without_a_result": 0, "barrier_standard_error_eV": 0.14, "barrier_standard_error_is": "from the 0.14 eV by which such a contact's cells usually scatter", "chemical_potentials_against_the_elements_eV": {"Si": 0.0, "V": -1.16, "B": -0.58}, "cells": [{"contact_face": "(10-10)", "contact_strains_percent": [4.3, -0.8], "area_angstrom2": 83.7, "formula": "B90Si106V54", "electron_barrier_eV": 0.58, "hole_barrier_eV": 0.54, "interface_energy_J_per_m2": 1.21, "k_mesh": [4, 4, 1], "largest_force_eV_per_angstrom": 0.031, "relaxation_settled": true, "thickest_mixed_layer_angstrom": 0.0, "contact_atoms": 144, "contact_atoms_over_3.6_angstrom_from_the_semiconductors": 90, "structure_from_the_learned_potential": {"lattice_angstrom": [[7.693, 5.44, 0.0], [-7.693, 5.44, 0.0], [2.548, -3.64, 39.206]], "species": ["V", "V", "V", "V", "V", "V", "V", "V", "V", "B", "B", "B", "B", "B", "B", "B", "B", "B", "B", "B", "B", "B", "B", "B", "B", "B", "B", "V", "V", "V", "V", "V", "V", "V", "V", "V", "Si", "Si", "Si", "Si", "Si", "Si", "Si", "Si", "Si", "Si", "Si", "Si", "Si", "Si", "Si", "Si", "Si", "Si", "Si", "Si", "Si", "Si", "Si", "Si", "Si", "Si", "Si", "Si", "Si", "Si", "Si", "Si", "Si", "Si", "Si", "Si", "Si", "Si", "Si", "Si", "Si", "Si", "Si", "Si", "Si", "Si", "Si", "Si", "Si", "Si", "Si", "Si", "Si", "Si", "Si", "Si", "Si", "Si", "Si", "Si", "Si", "Si", "Si", "Si", "Si", "Si", "Si", "Si", "Si", "Si", "Si", "Si", "Si", "Si", "Si", "Si", "Si", "Si", "Si", "Si", "Si", "Si", "Si", "Si", "Si", "Si", "Si", "Si", "Si", "Si", "Si", "Si", "Si", "Si", "Si", "Si", "Si", "Si", "Si", "Si", "Si", "Si", "Si", "Si", "Si", "Si", "V", "V", "V", "V", "V", "V", "V", "V", "V", "B", "B", "B", "B", "B", "B", "B", "B", "B", "B", "B", "B", "B", "B", "B", "B", "B", "B", "V", "V", "V", "V", "V", "V", "V", "V", "V", "B", "B", "B", "B", "B", "B", "B", "B", "B", "B", "B", "B", "B", "B", "B", "B", "B", "B", "V", "V", "V", "V", "V", "V", "V", "V", "V", "B", "B", "B", "B", "B", "B", "B", "B", "B", "B", "B", "B", "B", "B", "B", "B", "B", "B", "V", "V", "V", "V", "V", "V", "V", "V", "V", "B", "B", "B", "B", "B", "B", "B", "B", "B", "B", "B", "B", "B", "B", "B", "B", "B", "B"], "cartesian_positions_angstrom": [[1.39, 5.521, -15.759], [0.551, 1.29, -15.76], [3.967, 7.336, -15.759], [5.666, 4.914, -15.759], [-1.162, 3.701, -15.755], [3.102, 3.11, -15.755], [-0.323, 7.936, -15.753], [-2.876, 6.125, -15.753], [-5.43, 4.314, -15.753], [1.818, 7.644, -14.882], [0.12, 10.046, -14.882], [-0.756, 5.812, -14.875], [-4.999, 6.438, -14.875], [3.525, 5.225, -14.873], [-1.587, 1.586, -14.874], [-3.283, 4.006, -14.871], [-2.472, 8.245, -14.871], [0.969, 3.405, -14.867], [-1.62, 7.025, -14.009], [2.666, 6.44, -14.011], [-4.134, 5.226, -14.008], [6.965, 5.812, -14.011], [1.83, 2.203, -13.996], [0.109, 4.608, -13.995], [-2.432, 2.789, -13.986], [4.371, 4.023, -13.983], [0.969, 8.845, -13.979], [0.504, 6.728, -13.333], [-6.257, 5.52, -13.33], [4.816, 6.126, -13.316], [3.139, 8.547, -13.307], [-1.202, 9.144, -13.306], [2.236, 4.342, -13.28], [-0.297, 2.469, -13.281], [-3.747, 7.363, -13.284], [-2.007, 4.886, -13.282], [2.598, 6.561, -11.887], [-1.641, 7.094, -11.875], [7.032, 5.698, -11.887], [-4.11, 5.162, -11.875], [0.97, 8.845, -11.865], [1.818, 2.262, -11.827], [0.121, 4.554, -11.827], [-2.37, 2.65, -11.763], [4.308, 4.167, -11.762], [-1.836, 6.69, -9.58], [-3.915, 5.566, -9.579], [0.063, 5.294, -9.572], [1.876, 1.52, -9.574], [2.072, 6.514, -9.586], [-0.132, 0.299, -9.584], [4.031, 5.236, -9.545], [-2.092, 1.576, -9.546], [1.937, 8.146, -7.828], [0.001, 9.543, -7.828], [-1.85, 8.116, -7.705], [-3.907, 4.134, -7.708], [1.939, 2.766, -7.621], [-0.004, 4.043, -7.622], [-1.998, 2.808, -7.602], [3.933, 4.002, -7.601], [1.923, 6.835, -5.819], [-1.9, 6.786, -5.763], [-1.919, 1.35, -5.76], [1.913, 1.351, -5.752], [-3.861, 5.458, -5.761], [0.007, -0.029, -5.816], [0.018, 5.453, -5.751], [3.848, 5.454, -5.757], [-3.846, 4.08, -3.846], [0.0, 9.519, -3.846], [0.0, 4.08, -3.846], [3.846, 4.08, -3.846], [-1.923, 8.159, -3.846], [1.923, 2.72, -3.846], [1.923, 8.159, -3.846], [-1.923, 2.72, -3.846], [-1.923, 6.8, -1.923], [1.923, 1.36, -1.923], [1.923, 6.8, -1.923], [-1.923, 1.36, -1.923], [-7.693, 5.44, -1.923], [3.846, 5.44, -1.923], [-3.846, 5.44, -1.923], [0.0, 5.44, -1.923], [0.0, 9.519, 0.0], [3.846, 4.08, 0.0], [-3.846, 4.08, 0.0], [0.0, 4.08, 0.0], [1.923, 2.72, 0.0], [-1.923, 2.72, 0.0], [-1.923, 8.159, 0.0], [1.923, 8.159, 0.0], [1.923, 1.36, 1.923], [-1.923, 1.36, 1.923], [-1.923, 6.8, 1.923], [1.923, 6.8, 1.923], [3.846, 5.44, 1.923], [0.0, 5.44, 1.923], [-7.693, 5.44, 1.923], [-3.846, 5.44, 1.923], [3.846, 4.08, 3.846], [0.0, 4.08, 3.846], [0.0, 9.519, 3.846], [-3.846, 4.08, 3.846], [-1.923, 2.72, 3.846], [1.923, 8.159, 3.846], [1.923, 2.72, 3.846], [-1.923, 8.159, 3.846], [-1.926, 1.346, 5.757], [1.915, 6.829, 5.815], [1.905, 1.347, 5.75], [-1.908, 6.781, 5.76], [0.01, 5.448, 5.752], [-3.869, 5.454, 5.762], [3.841, 5.451, 5.757], [-0.0, -0.033, 5.816], [3.921, 3.992, 7.597], [-2.013, 2.8, 7.599], [-0.017, 4.032, 7.62], [1.926, 2.758, 7.618], [-3.922, 4.123, 7.704], [-1.862, 8.108, 7.702], [-0.012, 9.534, 7.823], [1.922, 8.135, 7.825], [-2.113, 1.562, 9.541], [4.013, 5.218, 9.544], [-0.15, 0.291, 9.578], [1.86, 1.507, 9.568], [2.053, 6.497, 9.58], [0.045, 5.279, 9.572], [-3.932, 5.552, 9.576], [-1.854, 6.677, 9.574], [-2.39, 2.64, 11.755], [4.29, 4.142, 11.756], [0.107, 4.527, 11.819], [1.798, 2.252, 11.819], [0.95, 8.832, 11.854], [-4.121, 5.137, 11.868], [-1.667, 7.084, 11.868], [7.025, 5.668, 11.878], [2.578, 6.546, 11.879], [-2.022, 4.873, 13.274], [-3.767, 7.349, 13.276], [-0.316, 2.454, 13.274], [2.219, 4.329, 13.275], [3.123, 8.532, 13.302], [-1.219, 9.13, 13.302], [4.799, 6.11, 13.307], [0.486, 6.714, 13.324], [-6.272, 5.507, 13.323], [0.952, 8.832, 13.972], [4.354, 4.009, 13.977], [-2.449, 2.774, 13.977], [0.092, 4.595, 13.987], [1.812, 2.19, 13.988], [6.948, 5.798, 14.003], [2.649, 6.426, 14.004], [-4.15, 5.213, 14.002], [-1.637, 7.011, 14.002], [0.951, 3.392, 14.86], [-3.3, 3.992, 14.864], [-2.49, 8.232, 14.864], [-0.773, 5.799, 14.867], [-1.604, 1.572, 14.865], [3.508, 5.212, 14.866], [-5.016, 6.425, 14.867], [1.8, 7.63, 14.874], [0.104, 10.033, 14.874], [-5.446, 4.301, 15.746], [-2.893, 6.112, 15.746], [-0.339, 7.923, 15.747], [-1.178, 3.688, 15.748], [3.086, 3.097, 15.748], [3.951, 7.322, 15.752], [1.373, 5.508, 15.753], [5.65, 4.901, 15.753], [0.534, 1.276, 15.752], [-0.761, 5.807, 16.598], [-3.316, 3.995, 16.595], [1.807, 7.626, 16.596], [-2.472, 8.229, 16.595], [-5.027, 6.417, 16.598], [0.099, 10.038, 16.596], [3.513, 5.208, 16.596], [0.952, 3.392, 16.594], [-1.607, 1.577, 16.596], [-1.614, 7.02, 17.455], [-4.174, 5.205, 17.454], [0.953, 8.832, 17.456], [4.368, 3.998, 17.456], [1.808, 2.185, 17.456], [6.938, 5.808, 17.455], [2.66, 6.416, 17.455], [0.096, 4.6, 17.456], [-2.463, 2.787, 17.456], [-3.749, 7.322, 18.312], [-6.31, 5.508, 18.312], [-1.186, 9.135, 18.315], [2.233, 4.3, 18.313], [-0.328, 2.486, 18.313], [4.8, 6.113, 18.313], [0.524, 6.717, 18.313], [-2.039, 4.903, 18.312], [3.093, 8.531, 18.314], [-1.613, 7.019, 19.171], [-4.175, 5.206, 19.171], [0.953, 8.832, 19.171], [4.37, 3.998, 19.171], [1.807, 2.184, 19.172], [6.937, 5.809, 19.171], [2.662, 6.415, 19.171], [0.097, 4.601, 19.171], [-2.465, 2.788, 19.172], [-2.468, 8.228, 20.027], [-5.031, 6.414, 20.026], [0.099, 10.04, 20.027], [3.516, 5.206, 20.027], [0.951, 3.392, 20.028], [-1.61, 1.578, 20.027], [1.807, 7.623, 20.027], [-0.759, 5.81, 20.027], [-3.32, 3.997, 20.027], [3.088, 3.091, 20.884], [0.526, 1.276, 20.884], [5.656, 4.904, 20.882], [1.378, 5.508, 20.882], [-1.184, 3.696, 20.884], [3.947, 7.322, 20.883], [-0.33, 7.926, 20.883], [-2.895, 6.113, 20.883], [-5.456, 4.299, 20.883], [-2.468, 8.229, 21.743], [-5.032, 6.412, 21.743], [0.101, 10.039, 21.743], [3.517, 5.206, 21.743], [0.95, 3.392, 21.744], [-1.609, 1.578, 21.744], [1.809, 7.621, 21.743], [-0.76, 5.811, 21.743], [-3.32, 3.998, 21.743], [4.371, 3.999, 22.601], [1.803, 2.18, 22.6], [6.941, 5.808, 22.603], [2.663, 6.412, 22.601], [0.093, 4.602, 22.603], [-2.462, 2.79, 22.6], [0.957, 8.83, 22.602], [-1.616, 7.02, 22.602], [-4.176, 5.205, 22.604]]}, "structure_relaxed_in_r2scan": {"lattice_angstrom": [[7.693, 5.44, 0.0], [-7.693, 5.44, 0.0], [2.552, -3.637, 39.196]], "species": ["V", "V", "V", "V", "V", "V", "V", "V", "V", "B", "B", "B", "B", "B", "B", "B", "B", "B", "B", "B", "B", "B", "B", "B", "B", "B", "B", "V", "V", "V", "V", "V", "V", "V", "V", "V", "Si", "Si", "Si", "Si", "Si", "Si", "Si", "Si", "Si", "Si", "Si", "Si", "Si", "Si", "Si", "Si", "Si", "Si", "Si", "Si", "Si", "Si", "Si", "Si", "Si", "Si", "Si", "Si", "Si", "Si", "Si", "Si", "Si", "Si", "Si", "Si", "Si", "Si", "Si", "Si", "Si", "Si", "Si", "Si", "Si", "Si", "Si", "Si", "Si", "Si", "Si", "Si", "Si", "Si", "Si", "Si", "Si", "Si", "Si", "Si", "Si", "Si", "Si", "Si", "Si", "Si", "Si", "Si", "Si", "Si", "Si", "Si", "Si", "Si", "Si", "Si", "Si", "Si", "Si", "Si", "Si", "Si", "Si", "Si", "Si", "Si", "Si", "Si", "Si", "Si", "Si", "Si", "Si", "Si", "Si", "Si", "Si", "Si", "Si", "Si", "Si", "Si", "Si", "Si", "Si", "Si", "V", "V", "V", "V", "V", "V", "V", "V", "V", "B", "B", "B", "B", "B", "B", "B", "B", "B", "B", "B", "B", "B", "B", "B", "B", "B", "B", "V", "V", "V", "V", "V", "V", "V", "V", "V", "B", "B", "B", "B", "B", "B", "B", "B", "B", "B", "B", "B", "B", "B", "B", "B", "B", "B", "V", "V", "V", "V", "V", "V", "V", "V", "V", "B", "B", "B", "B", "B", "B", "B", "B", "B", "B", "B", "B", "B", "B", "B", "B", "B", "B", "V", "V", "V", "V", "V", "V", "V", "V", "V", "B", "B", "B", "B", "B", "B", "B", "B", "B", "B", "B", "B", "B", "B", "B", "B", "B", "B"], "cartesian_positions_angstrom": [[1.388, 5.519, -15.749], [0.546, 1.292, -15.747], [3.962, 7.334, -15.753], [5.664, 4.915, -15.754], [-1.167, 3.708, -15.744], [3.1, 3.102, -15.745], [-0.324, 7.934, -15.755], [-2.88, 6.125, -15.741], [-5.436, 4.315, -15.756], [1.809, 7.642, -14.885], [0.123, 10.048, -14.886], [-0.751, 5.818, -14.869], [-5.008, 6.432, -14.869], [3.53, 5.223, -14.876], [-1.597, 1.587, -14.875], [-3.288, 4.008, -14.873], [-2.472, 8.242, -14.873], [0.967, 3.405, -14.863], [-1.621, 7.027, -13.982], [2.668, 6.434, -14.006], [-4.14, 5.223, -13.982], [6.957, 5.815, -14.006], [1.82, 2.199, -13.97], [0.113, 4.611, -13.97], [-2.442, 2.791, -13.969], [4.374, 4.019, -13.969], [0.966, 8.845, -13.97], [0.508, 6.732, -13.323], [-6.268, 5.518, -13.324], [4.813, 6.125, -13.301], [3.128, 8.539, -13.326], [-1.196, 9.15, -13.326], [2.249, 4.338, -13.279], [-0.317, 2.472, -13.279], [-3.758, 7.352, -13.266], [-2.003, 4.898, -13.266], [2.571, 6.598, -11.883], [-1.652, 7.176, -11.845], [7.054, 5.651, -11.883], [-4.108, 5.073, -11.846], [0.968, 8.845, -11.786], [1.779, 2.3, -11.81], [0.153, 4.51, -11.81], [-2.431, 2.714, -11.769], [4.363, 4.098, -11.769], [-1.844, 6.695, -9.562], [-3.919, 5.552, -9.562], [0.061, 5.294, -9.569], [1.87, 1.513, -9.569], [2.076, 6.514, -9.586], [-0.146, 0.295, -9.587], [4.046, 5.206, -9.572], [-2.116, 1.604, -9.572], [1.936, 8.138, -7.825], [-0.008, 9.548, -7.827], [-1.854, 8.117, -7.686], [-3.91, 4.128, -7.686], [1.938, 2.766, -7.621], [-0.01, 4.039, -7.622], [-2.002, 2.802, -7.603], [3.93, 4.004, -7.604], [1.92, 6.831, -5.817], [-1.901, 6.78, -5.758], [-1.922, 1.349, -5.76], [1.91, 1.355, -5.752], [-3.866, 5.462, -5.756], [0.007, -0.029, -5.816], [0.016, 5.447, -5.751], [3.849, 5.453, -5.759], [-3.846, 4.08, -3.846], [0.0, 9.519, -3.846], [0.0, 4.08, -3.846], [3.846, 4.08, -3.846], [-1.923, 8.159, -3.846], [1.923, 2.72, -3.846], [1.923, 8.159, -3.846], [-1.923, 2.72, -3.846], [-1.923, 6.8, -1.923], [1.923, 1.36, -1.923], [1.923, 6.8, -1.923], [-1.923, 1.36, -1.923], [-7.693, 5.44, -1.923], [3.846, 5.44, -1.923], [-3.846, 5.44, -1.923], [0.0, 5.44, -1.923], [0.0, 9.519, 0.0], [3.846, 4.08, 0.0], [-3.846, 4.08, 0.0], [0.0, 4.08, 0.0], [1.923, 2.72, 0.0], [-1.923, 2.72, 0.0], [-1.923, 8.159, 0.0], [1.923, 8.159, 0.0], [1.923, 1.36, 1.923], [-1.923, 1.36, 1.923], [-1.923, 6.8, 1.923], [1.923, 6.8, 1.923], [3.846, 5.44, 1.923], [0.0, 5.44, 1.923], [-7.693, 5.44, 1.923], [-3.846, 5.44, 1.923], [3.846, 4.08, 3.846], [0.0, 4.08, 3.846], [0.0, 9.519, 3.846], [-3.846, 4.08, 3.846], [-1.923, 2.72, 3.846], [1.923, 8.159, 3.846], [1.923, 2.72, 3.846], [-1.923, 8.159, 3.846], [-1.926, 1.347, 5.759], [1.916, 6.828, 5.816], [1.906, 1.354, 5.752], [-1.904, 6.777, 5.757], [0.012, 5.445, 5.752], [-3.871, 5.461, 5.757], [3.845, 5.451, 5.76], [0.003, -0.031, 5.817], [3.925, 3.999, 7.603], [-2.009, 2.796, 7.604], [-0.016, 4.034, 7.621], [1.932, 2.762, 7.622], [-3.917, 4.124, 7.685], [-1.86, 8.112, 7.686], [-0.013, 9.543, 7.825], [1.93, 8.132, 7.826], [-2.126, 1.596, 9.573], [4.037, 5.196, 9.573], [-0.155, 0.288, 9.586], [1.862, 1.507, 9.569], [2.067, 6.506, 9.586], [0.051, 5.287, 9.569], [-3.927, 5.545, 9.561], [-1.853, 6.688, 9.561], [-2.446, 2.707, 11.768], [4.354, 4.083, 11.768], [0.142, 4.498, 11.809], [1.767, 2.292, 11.809], [0.952, 8.833, 11.785], [-4.115, 5.058, 11.843], [-1.666, 7.169, 11.845], [7.044, 5.64, 11.882], [2.56, 6.589, 11.882], [-2.013, 4.887, 13.265], [-3.77, 7.341, 13.265], [-0.328, 2.462, 13.278], [2.238, 4.328, 13.278], [3.116, 8.529, 13.325], [-1.208, 9.139, 13.326], [4.801, 6.114, 13.3], [0.496, 6.721, 13.323], [-6.28, 5.507, 13.322], [0.954, 8.834, 13.97], [4.362, 4.008, 13.968], [-2.454, 2.78, 13.968], [0.101, 4.6, 13.969], [1.808, 2.188, 13.969], [6.946, 5.805, 14.006], [2.656, 6.424, 14.006], [-4.15, 5.212, 13.98], [-1.633, 7.017, 13.981], [0.954, 3.394, 14.862], [-3.3, 3.997, 14.872], [-2.485, 8.231, 14.872], [-0.764, 5.807, 14.868], [-1.609, 1.576, 14.875], [3.518, 5.212, 14.875], [-5.021, 6.421, 14.868], [1.797, 7.63, 14.885], [0.111, 10.037, 14.885], [-5.448, 4.305, 15.755], [-2.892, 6.114, 15.74], [-0.336, 7.924, 15.756], [-1.179, 3.697, 15.745], [3.088, 3.091, 15.744], [3.95, 7.324, 15.753], [1.375, 5.508, 15.747], [5.651, 4.905, 15.752], [0.533, 1.28, 15.748], [-0.759, 5.81, 16.593], [-3.313, 4.0, 16.594], [1.807, 7.627, 16.602], [-2.472, 8.228, 16.594], [-5.025, 6.419, 16.593], [0.101, 10.041, 16.601], [3.517, 5.209, 16.597], [0.954, 3.394, 16.59], [-1.608, 1.58, 16.597], [-1.614, 7.019, 17.453], [-4.171, 5.209, 17.452], [0.954, 8.834, 17.459], [4.37, 3.998, 17.454], [1.809, 2.187, 17.453], [6.938, 5.812, 17.455], [2.663, 6.416, 17.455], [0.099, 4.601, 17.453], [-2.462, 2.79, 17.455], [-3.748, 7.323, 18.321], [-6.309, 5.511, 18.324], [-1.185, 9.134, 18.328], [2.234, 4.298, 18.323], [-0.327, 2.489, 18.322], [4.801, 6.114, 18.329], [0.524, 6.716, 18.327], [-2.038, 4.904, 18.319], [3.094, 8.535, 18.329], [-1.613, 7.019, 19.166], [-4.173, 5.208, 19.167], [0.956, 8.834, 19.169], [4.372, 3.998, 19.167], [1.809, 2.185, 19.166], [6.939, 5.812, 19.167], [2.663, 6.416, 19.167], [0.097, 4.601, 19.166], [-2.462, 2.791, 19.168], [-2.467, 8.229, 20.028], [-5.029, 6.416, 20.029], [0.1, 10.043, 20.028], [3.517, 5.206, 20.026], [0.952, 3.393, 20.028], [-1.607, 1.582, 20.029], [1.81, 7.625, 20.028], [-0.758, 5.81, 20.027], [-3.318, 4.0, 20.029], [3.089, 3.091, 20.871], [0.527, 1.279, 20.874], [5.657, 4.907, 20.868], [1.378, 5.506, 20.867], [-1.183, 3.697, 20.877], [3.949, 7.325, 20.869], [-0.329, 7.927, 20.866], [-2.894, 6.112, 20.873], [-5.454, 4.303, 20.872], [-2.466, 8.229, 21.74], [-5.03, 6.415, 21.742], [0.102, 10.043, 21.741], [3.518, 5.207, 21.737], [0.95, 3.392, 21.743], [-1.606, 1.582, 21.743], [1.809, 7.625, 21.741], [-0.759, 5.811, 21.74], [-3.319, 4.0, 21.742], [4.371, 4.0, 22.594], [1.805, 2.182, 22.602], [6.944, 5.813, 22.601], [2.666, 6.414, 22.594], [0.092, 4.602, 22.601], [-2.462, 2.792, 22.602], [0.956, 8.832, 22.598], [-1.612, 7.022, 22.598], [-4.175, 5.207, 22.605]]}}], "notes_on_the_results": {"notes": ["the search could add or remove atoms at the chemical potentials given, as if from a reservoir, and the interface energy includes what that gained; had the two crystals been their only source, with pure elements left over, the same cells would give 2.21 J/m², or less if those elements reacted in turn"]}, "run_times": ["structure search with the learned potential PET-MAD, 8 runs (182 to 258 atoms): 655 to 1,817 s each on 16 vCPUs (AMD EPYC, Intel Xeon).", "r²SCAN relaxation in our DFT code (250 atoms): 260 s on 16 vCPUs (AMD EPYC).", "r²SCAN single point in our DFT code (250 atoms): 1,968 s on 16 vCPUs (AMD EPYC)."]}